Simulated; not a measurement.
{"formula": "Ti2AuZn6", "space_group": "Cmmm", "property": "magnetic ground state among collinear orders", "method": {"name": "r²SCAN", "program": "dft", "known_error": "On metals with no moment on V to Ni or in an f shell in our tests, it told rightly whether a magnet has a net moment or is an antiferromagnet in 4 of 7, gave moments to 7 of 18 that have no magnetic order, and made weak magnets' moments several times too large. Its competing phases and elements may have used any of our builds. Put on one zero, their energies agreed within 0.13 meV per atom in nine of ten, but about one magnetic run in fifty ended in another state."}, "notes": ["The moments are spins alone, and a site's is that within a sphere whose radius is about 0.4 of its atom's shortest bond.", "The values with spin–orbit coupling rest on a further run, with no atom moved and the spins started along c. All the others leave it out."], "caution": "Some of these results are doubtful; see the notes after them.", "values": {"magnetic_order": "antiferromagnetic", "kind_of_order_is_decided_in_this_method": false, "net_moment_μB_per_formula_unit": 0.0, "site_moments_μB": {"Ti": [0.36, -0.36]}, "with_spin_orbit": {"sizes_of_spin_moments_μB": {"Ti": 0.35}}, "without_it_on_the_same_k_points": {"sizes_of_spin_moments_μB": {"Ti": 0.36}}, "list_of_orders": [{"order": "the ground state's order (spins opposed in all of the Ti–Ti pairs at 3.35 Å and all at 3.95 Å)", "energy_meV_per_magnetic_atom": -2.8}, {"order": "spins opposed in all of the Ti–Ti pairs at 3.35 Å and none at 3.95 Å (0.5 μB on Ti)", "energy_meV_per_magnetic_atom": -1.0}, {"order": "no moments", "energy_meV_per_magnetic_atom": 0}]}, "structure": {"cell": {"a": 6.52, "b": 10.686, "c": 3.959}, "sites": [["Ti", "4i", 0, 0.2875, 0], ["Au", "2c", 0.5, 0, 0.5], ["Zn", "4g", 0.2075, 0, 0], ["Zn", "8q", 0.1881, 0.1453, 0.5]], "relaxed_in": "r²SCAN", "starting_structure": "a calculated one from the Alexandria database"}, "ground_state": {"method": "r²SCAN", "program": "dft", "energy_above_hull_meV_per_atom": 95}, "notes_on_the_results": {"notes": ["By their coarse meshes of k-points, the list's energies can be several meV off.", "The magnetic order is undecided, since the lowest states are too close to rank with confidence. The values are for one of them. Spins are opposed in all of the Ti–Ti pairs at 3.36 Å and in all at 3.96 Å. Only some starts reach its moments, and DFT often gives such a metal moments that the real one lacks, so this one's may not be real.", "This is the lowest state found from 15 collinear starts. The list's distances and energies, per Ti, are from rougher runs with fewer k-points, on the structure relaxed from parallel spins. With the two compared states relaxed and with the full k-points, this state lies 1.1 meV per Ti below the state without moments."]}}